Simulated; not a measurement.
{"formula": "Au6InSn", "space_group": "I4/mmm", "property": "Mössbauer parameters", "of": {"nucleus": "119Sn"}, "method": {"name": "r²SCAN", "program": "dft", "known_error": "In our tests its isomer shifts missed 27 measured ones by 0.12 mm/s on average, and its splittings were typically a quarter off, and too large for tin(II)."}, "notes": ["The parameters are for atoms at rest. Velocities are for the γ ray of 23.87 keV. The splitting has the sign of eQVzz, for the excited level's tabulated quadrupole moment Q of −132 mb (Stone, IAEA, INDC(NDS)-0833, 2021).", "The isomer shift is against CaSnO₃ or SnO₂, from the density at the nucleus by a straight line that is fitted to the measured shifts of 27 sites. How well it ranks similar crystals hasn't been tested.", "Spin–orbit coupling is left out, which can move the gradients at and beside Au, In and Sn. In our tests it moved some heavy elements' by next to nothing, and Bi's in Bi₂Se₃ by over half."], "structure": {"cell": {"a": 5.219, "c": 11.281}, "sites": [["Au", "4e", 0, 0, 0.2478], ["Au", "8g", 0, 0.5, 0.1267], ["In", "2a", 0, 0, 0], ["Sn", "2b", 0, 0, 0.5]], "relaxed_in": "r²SCAN", "starting_structure": "a calculated one from the Alexandria database"}, "values": {"sites": {"Sn": {"isomer_shift_mm_per_s": 2.45, "quadrupole_splitting_mm_per_s": 1.03, "Vzz_1e21_V_per_m2": -12.5, "asymmetry": 0, "Vzz_axis": "along c (towards a neighbouring Au)"}}}, "ground_state": {"method": "r²SCAN", "program": "dft", "energy_above_hull_meV_per_atom": 37, "magnetic_order": "none"}, "notes_on_the_results": {"notes": ["By Löwdin's projections, Sn's valence shell holds 1.69 s and 2.67 p electrons, of which the p orbital along the axis of Vzz holds 1.03 electrons, and the two across it 0.82 each on average. These counts move charge from anions to cations, so they compare only between sites with like neighbours, and to about 0.03 electron. In our tests such counts followed large changes of a gradient, but not always those of about 10%. In a few test crystals an s electron was worth about +3.6 mm/s of shift, and a p electron −0.4."]}, "run_times": {"this_property": ["r²SCAN single point with electric field gradients (8 atoms, 3,200 k-points): 15 s on 16 vCPUs (AMD EPYC).", "r²SCAN single point with electric field gradients (8 atoms, 1,152 k-points): 21 s on 4 vCPUs (AMD EPYC).", "r²SCAN single point (8 atoms, 600 k-points): 17 s on 4 vCPUs (AMD EPYC).", "Together these used 6.5 vCPU-minutes."]}}